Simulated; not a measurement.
{"fragment": "CH2OH", "formula": "CH3O", "face": "Rh(111)", "about": "Part of a network of reactions for the thermal atomic layer deposition of Rh on itself. The slab was cut from the crystal at rev-vdW-DF2's lattice (a = 3.811 Å), and is 6.6 Å thick, with its lowest 50% of atoms held. In rev-vdW-DF2's tests of this slab with Cl, CO and an adatom, a finer k-mesh than the energies' moved an energy of adsorption by up to 0.01 eV (0.6%), a wider cell (where the site was the same) by 0.04 eV (2.1%), and more held layers by 0.06 eV (3.0%), where the percentages are of those energies' mean size. The clean slab has no moment in rev-vdW-DF2, but r²SCAN+rVV10 has a magnetic state that is 3 meV an atom lower, which isn't used.", "method": "Plane-wave PAW DFT. rev-vdW-DF2 made the structures and vibrations, from starts that learned potentials proposed, and r²SCAN+rVV10, optB88-vdW and RPBE are single points on those structures. optB88-vdW is close kin to rev-vdW-DF2, so their agreement shows little, and RPBE has no dispersion, so it binds large fragments too weakly. A star marks what is adsorbed. Each fragment is alone in its cell on a clean face, where a film that grows is crowded and rough. Energies are electronic, with no zero-point energy unless they say so. The slab is Rh64, with its lowest 32 atoms held, in a cell of 1.01 nm² by 22.5 Å, with a dipole correction. Its k-mesh is 2×2 shifted for structures and 3×3 shifted for energies, which are extrapolated from a Gaussian smearing of 0.2 eV. Each energy had a search for lower electronic states. rev-vdW-DF2's also tested for a magnet, and the other methods have spin only where it found one. Free molecules and solids were relaxed in rev-vdW-DF2 too, in cells and meshes of their own, and each method has one cutoff for them and the slab. Atoms count as bonded within 1.22 times the sum of their covalent radii plus 0.1 Å, and hollows of different stacking aren't told apart. Wavenumbers are with the slab held still, so by the reduced mass the stretch of a bond to one of its atoms is too low, by up to about half where that atom is much the lighter.", "search": "The learned potential PET-MAD relaxed 40 starts, which were made by docking it at random sites. It then tried 16 changes to the lowest. Another learned potential relaxed 96 more starts. DFT relaxed 3 of the proposed structures.", "known_errors": ["Against 9 binding energies of H, O and small molecules on Ru, Rh and Ir, derived from measurements, the mean absolute error was 0.33 eV (29% of the mean size) in rev-vdW-DF2, 0.49 (43%) in r²SCAN+rVV10, 0.33 (29%) in optB88-vdW and 0.29 (25%) in RPBE. In rev-vdW-DF2, all of them were too strong. RPBE's error is mostly that of NH₃ and two alkanes, which it binds too weakly or not at all. In rev-vdW-DF2, 7 differences between them of over 0.2 eV (0.61 on average) were 25% off, and 100% had the right sign. So rev-vdW-DF2 missed our pass mark (0.2 eV and 25%, with differences under 50% off and 85% right in sign). Trends between faces are barely tested. No measured case had a halogen, a precursor or a large ligand, or was on Mo or a compound.", "A random 75 early fragments were searched again, about three times as hard and from another seed. In rev-vdW-DF2 that found a state over 0.1 eV lower (3% of a mean formation energy) in 6 of them, by at most 0.8 eV. The larger ones among them had had about 50 to 65 starts on PET-MAD, where later ones have 112."], "formation_energy_eV": {"reaction": "CH4(g) + H2O(g) → CH2OH* + 1.5 H2(g)", "rev-vdW-DF2": 0.9, "r²SCAN+rVV10": 0.87, "optB88-vdW": 0.87, "RPBE": 1.75, "range": "0.88 eV, 80% of their mean size (0.03 eV without RPBE)", "signs": "agree"}, "in_rev-vdW-DF2": {"bonded": "C to 1 Rh; O to 1 Rh", "bonds_to_the_slab_Å": {"C1–Rh(s)": [2.06], "O4–Rh(s)": [2.23]}, "own_bonds_Å": {"C1–H2": 1.1, "C1–H3": 1.1, "C1–O4": 1.46, "O4–H5": 0.98}, "bader_charge_e": -0.07, "bader_charges_e": {"C1": 0.29, "H2": 0.05, "H3": 0.04, "O4": -1.0, "H5": 0.56}, "work_function_eV": {"clean": 5.43, "with_it": 4.94}, "d_band_centre_of_the_bonded_atoms_when_clean_eV": -1.77, "largest_move_of_a_slab_atom_Å": 0.14, "wavenumbers_cm-1": "101 128 154 294 498 542 639 826 1051 1119 1275 1387 2946 3030 3508", "poses_and_their_eV_above_it_on_the_structures_mesh": [["C to 1 Rh; O to 1 Rh", 0.0], ["C to 2 Rh; H to 1 Rh", 0.34]], "structure_Å": "C1 0.00 0.00 2.10; H2 0.97 -0.29 2.53; H3 -0.46 0.84 2.65; O4 -0.85 -1.18 2.20; H5 -1.78 -0.88 2.34; Rh(s) 0.28 0.54 0.13; Rh(s) -1.04 -1.78 0.06"}, "run_times": ["a search for a fragment's poses with the learned potential PET-MAD (69 atoms): 173 s on 16 vCPUs (AMD EPYC).", "relaxations with a learned potential, and not DFT (69 atoms): 13 s on one shared H100.", "rev-vdW-DF2 relaxation of a slab, 4 runs (64 to 69 atoms): 27 to 101 s each on 16 vCPUs (AMD EPYC).", "rev-vdW-DF2 single point on a slab, with a search for lower electronic states, 3 runs (64 to 69 atoms): 21 to 254 s each on 16 vCPUs (AMD EPYC).", "r²SCAN+rVV10 single point on a slab, with a search for lower electronic states, 2 runs (64 to 69 atoms): 103 to 108 s each on 16 vCPUs (AMD EPYC).", "optB88-vdW single point on a slab, with a search for lower electronic states, 2 runs (64 to 69 atoms): 40 to 43 s each on 16 vCPUs (AMD EPYC).", "RPBE single point on a slab, with a search for lower electronic states, 2 runs (64 to 69 atoms): 26 to 36 s each on 16 vCPUs (AMD EPYC).", "rev-vdW-DF2 force constants of an adsorbate by finite differences in the DFT code (69 atoms): 281 s on 16 vCPUs (AMD EPYC)."]}